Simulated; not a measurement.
{"formula": "SrSn2Te3", "space_group": "Immm", "property": "phonon spectrum", "method": {"name": "harmonic phonons by finite displacements in r²SCAN+rVV10", "program": "Our DFT code for the forces and phonopy 4.13 for the interpolation, with our own scripts for the force constants and sums", "known_error": "In our tests of r²SCAN, 11 of 136 crystals with a measured structure had an imaginary mode, and in 7 crystals whose lowest mode was at 20i to 73i cm⁻¹, VASP's lay within 9 cm⁻¹ of it."}, "notes": ["The force constants are from frozen waves at 5 distinct wavevectors, on a superlattice that is at least 9 Å across.", "The LO–TO splitting is from Born charges and ε∞ found by perturbation theory in our DFT code with r²SCAN.", "The optical frequencies at Γ are without the shift of the longitudinal modes.", "The zone's boundary is listed only where a wave doubles the cell.", "The dispersion's lines are in the reciprocal axes of the conventional cell, and run from Γ up to the wave that doubles the primitive cell. A point with * is interpolated, which is least sure for the lowest branches, and can make a real mode imaginary. At ζ = 0 the longitudinal modes have their shift for that direction. On a superlattice under 10 Å across, a low mode with * can be off by half or more, as one was in our test of HfVGe.", "A negative frequency is an imaginary one.", "Wavevectors q are in the reciprocal axes of the conventional cell.", "The values leave out spin–orbit coupling.", "The remaining notes are on the crystal's structure and ground state.", "Without spin–orbit coupling, a narrow gap in r²SCAN+rVV10 of a compound of Sb, Te, Hg or Tl can be too wide as well as too narrow.", "With spin–orbit coupling a gap in r²SCAN+rVV10 is usually too narrow, so it needn't be nearer the real one than the gap without."], "caution": "Some of these results are doubtful; see the notes after them.", "structure": {"cell": {"a": 4.565, "b": 6.447, "c": 13.784}, "sites": [["Sr", "2a", 0, 0, 0], ["Sn", "4i", 0, 0, 0.3347], ["Te", "2d", 0.5, 0, 0.5], ["Te", "4j", 0.5, 0, 0.1741]], "relaxed_in": "r²SCAN+rVV10", "starting_structure": "a calculated one from the Alexandria database"}, "values": {"has_imaginary_modes": true, "most_imaginary_frequency_cm-1": -39, "most_imaginary_at": "Γ", "highest_frequency_cm-1": 164, "optical_frequencies_at_gamma_cm-1": [-39, 31, 32, 50, 56, 57, 73, 74, 88, 91, 94, 111, 118, 128, 160], "highest_longitudinal_frequency_at_gamma_cm-1": 164, "frequencies_at_zone_boundary_cm-1": {"q = (0, 0, 1)": [-33, 11, 32, 32, 40, 44, 44, 47, 59, 72, 80, 82, 91, 94, 117, 136, 138, 160], "q = (1/2, 0, 1/2)": [1, 23, 34, 40, 44, 44, 45, 54, 59, 73, 81, 83, 90, 97, 111, 123, 131, 160], "q = (0, 1/2, 1/2)": [38, 46, 47, 53, 61, 65, 69, 74, 88, 92, 95, 102, 105, 111, 118, 128, 135, 142], "q = (1/2, 1/2, 0)": [46, 52, 57, 65, 68, 68, 69, 74, 88, 89, 95, 98, 100, 109, 118, 123, 131, 138]}, "dispersion_cm-1": {"(ζ, 0, 0)": {"ζ = 0": [-39, 0, 0, 0, 32, 51, 56, 57, 69, 74, 88, 91, 94, 100, 111, 128, 145, 160], "ζ = 1/4*": [-26, 26, 27, 44, 47, 53, 57, 60, 68, 73, 74, 78, 85, 91, 115, 124, 141, 160], "ζ = 1/2*": [-4, 24, 35, 40, 42, 46, 50, 61, 62, 70, 72, 77, 92, 97, 114, 122, 131, 160], "ζ = 3/4*": [-26, 20, 33, 42, 46, 50, 56, 58, 68, 72, 76, 84, 88, 106, 112, 121, 123, 160], "ζ = 1": [-33, 11, 32, 32, 40, 44, 44, 47, 59, 72, 80, 82, 91, 94, 117, 136, 138, 160]}, "(0, ζ, 0)": {"ζ = 0": [0, 0, 0, 31, 32, 50, 56, 57, 73, 74, 88, 91, 94, 104, 111, 118, 128, 164], "ζ = 1/4*": [18, 20, 39, 53, 54, 57, 72, 74, 74, 83, 88, 94, 95, 104, 118, 121, 132, 156], "ζ = 1/2*": [32, 33, 47, 56, 66, 66, 77, 84, 85, 89, 94, 97, 106, 107, 118, 126, 137, 143], "ζ = 3/4*": [36, 38, 44, 46, 51, 51, 60, 73, 76, 79, 84, 85, 92, 101, 118, 123, 139, 158], "ζ = 1": [-33, 11, 32, 32, 40, 44, 44, 47, 59, 72, 80, 82, 91, 94, 117, 136, 138, 160]}, "(0, 0, ζ)": {"ζ = 0": [-39, 0, 0, 0, 31, 32, 51, 56, 57, 73, 87, 91, 94, 111, 115, 118, 150, 160], "ζ = 1/4*": [-38, 7, 16, 20, 31, 36, 50, 55, 57, 71, 74, 94, 102, 108, 115, 118, 150, 160], "ζ = 1/2*": [-37, 13, 25, 30, 40, 44, 48, 57, 58, 58, 64, 95, 100, 104, 118, 120, 147, 160], "ζ = 3/4*": [-34, 14, 30, 30, 44, 45, 45, 53, 59, 59, 72, 91, 94, 97, 117, 129, 143, 160], "ζ = 1": [-33, 11, 32, 32, 40, 44, 44, 47, 59, 72, 80, 82, 91, 94, 117, 136, 138, 160]}}, "density_of_states": {"bin_width_cm-1": 10, "percent_of_modes": [0, 1, 2, 5, 10, 13, 11, 11, 9, 10, 6, 5, 7, 4, 2, 3, 0], "percent_imaginary": 1.0}, "mean_frequency_cm-1": null, "zero_point_energy_meV_per_atom": null, "vibrational_entropy_J_per_K_mol_atoms": null, "isochoric_heat_capacity_J_per_K_mol_atoms": null}, "ground_state": {"method": "r²SCAN+rVV10", "program": "our DFT code", "energy_above_hull_meV_per_atom": 41, "magnetic_order": "none"}, "notes_on_the_results": {"notes": ["There are imaginary modes at 2 of the 5 wavevectors that were calculated. The lowest calculated mode is 39i cm⁻¹ at Γ. It has 51% of its kinetic energy on Te and 49% on Sn, and moves the atoms mostly along b. So the crystal would distort at 0 K, unless zero-point motion prevents it. Heat can make such a structure stable, which harmonic phonons can't show.", "The sums over the modes don't count as values, since they need every mode to be real. With every imaginary mode, which is 1.0% of all, taken as a real one of the same size, the sums over the zone give a mean frequency of 81 cm⁻¹, a zero-point energy of 15.1 meV per atom, and at 298 K an entropy of 50.9 and a heat capacity of 24.6 J/(K·mol of atoms)."]}, "run_times": {"this_property": ["Our DFT code, r²SCAN+rVV10 single point (6 atoms, 384 k-points): 24 s on 4 vCPUs (AMD EPYC).", "Our DFT code, r²SCAN+rVV10 single point, 31 runs: from 17 s (6 atoms, 384 k-points) to 41 s (12 atoms, 192 k-points) on 16 vCPUs (AMD EPYC), summing to 15 min.", "Our DFT code, r²SCAN DFPT permittivity and Born charges with their ground state (6 atoms, 135 k-points, 1,080-point k-mesh for the density and further k-points of its own for the field's response): 3.8 min on 16 vCPUs (AMD EPYC).", "phonopy, phonon spectrum and thermal properties from given force constants (6 atoms): 2 s on 4 vCPUs (AMD EPYC).", "phonopy, phonon density of states from given force constants (6 atoms): 2 s on 4 vCPUs (AMD EPYC).", "phonopy, phonon dispersion from given force constants (6 atoms): 1 s on 4 vCPUs (AMD EPYC).", "Together these used 4.9 vCPU-hours."]}}